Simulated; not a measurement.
{"formula": "FeSc4Br5", "space_group": "P4_2/nnm", "property": "orbital make-up of the electronic states", "method": {"name": "r²SCAN+rVV10, with Löwdin's projections of the states", "program": "our DFT code", "known_error": "In our tests on 61 crystals, our DFT code and VASP agreed within 0.05 eV on a centre and 1 point on a share nine times in ten, but another choice of orbitals often changes a share by 10 to 60% of itself, and typically moves a centre by 0.1 eV, or by 0.3 for an early metal's d and 0.7 for a metal's p."}, "notes": ["Our DFT code projects the states on free atoms' orbitals, made orthogonal by Löwdin's method, and our own script averages over energy, so counts and shares are approximate.", "A shell's centre is the mean energy of the middle 80% of its filled states, over all its element's atoms, and its marks are the means around their 10% and 90% points. Its count includes its share of the bonds, so a formally empty shell has one too.", "Energies are from the valence-band top, and states are counted down to −12 eV, or −17 for Sc 3d and Br 4p. A shell may have gaps between its marks, so its centre is a mean and needn't be a level. Weight in a distant band can pull a mark far out, and the centre too.", "The shares of the highest filled and the lowest empty state are means over any states that are degenerate with them. Those within 0.3 eV can differ, since a flatter band nearby can outweigh that state.", "The rest of the states lies in shells that aren't named, such as most elements' outer s, or in no orbital, as between the atoms. Most metals' empty p shells aren't projected on, so their neighbours' counts and shares take in part of that weight.", "The d shell of Sc is wide enough to take in part of the neighbours' states, so its weight in the filled states can be too high.", "These states are calculated without spin–orbit coupling, which would split Br 4p.", "The remaining notes are on the crystal's structure and ground state.", "Without a U, the gap in r²SCAN+rVV10 of a compound with moments on an open d shell can be several times too narrow.", "r²SCAN+rVV10 can choose the wrong magnetic order, or give one to a crystal that really has none."], "caution": "The crystal's structure or ground state is in some doubt; see the notes after the results.", "values": {"filled_shells": {"Fe 3d": {"electrons_per_atom": 6.9, "centre_eV": -1.26, "lower_mark_eV": -2.0, "upper_mark_eV": -0.7}, "Sc 3d": {"electrons_per_atom": 1.8, "centre_eV": -1.97, "lower_mark_eV": -5.6, "upper_mark_eV": -0.1}, "Br 4p": {"electrons_per_atom": 5.4, "centre_eV": -5.01, "lower_mark_eV": -6.3, "upper_mark_eV": -3.8}}, "shares_within_0.3_eV_of_the_valence_band_top_percent": {"Sc 3d": 60, "Fe 3d": 8, "Br 4p": 7, "the rest": 25}, "shares_within_0.3_eV_of_the_conduction_band_bottom_percent": {"Sc 3d": 84, "Br 4p": 7, "Fe 3d": 3, "the rest": 6}, "shares_of_the_highest_filled_state_percent": {"Sc 3d": 59, "Br 4p": 10, "Fe 3d": 6, "the rest": 25}, "shares_of_the_lowest_empty_state_percent": {"Sc 3d": 84, "Br 4p": 7, "Fe 3d": 3, "the rest": 6}}, "structure": {"origin_choice": 2, "cell": {"a": 10.946, "c": 15.996}, "sites": [["Fe", "8m", 0.1499, 0.8501, 0.1818], ["Sc", "8m", 0.1208, 0.8792, 0.341], ["Sc", "8m", 0.1373, 0.8627, 0.0282], ["Sc", "16n", 0.0709, 0.1346, 0.8254], ["Br", "8k", 0.1201, 0.1201, 0], ["Br", "8m", 0.1108, 0.8892, 0.8358], ["Br", "8m", 0.1223, 0.8777, 0.5157], ["Br", "16n", 0.1249, 0.1433, 0.3389]], "relaxed_in": "r²SCAN+rVV10", "starting_structure": "a calculated one from the Materials Project"}, "ground_state": {"method": "r²SCAN+rVV10", "program": "our DFT code", "energy_above_hull_meV_per_atom": 0, "magnetic_order": "antiferromagnetic", "kind_of_order_is_decided_in_this_method": false}, "notes_on_the_results": {"notes": ["The remaining notes are on the crystal's structure and ground state.", "The magnetic order is undecided, since the lowest states are too close to rank with confidence."]}, "run_times": {"this_property": ["Our DFT code, r²SCAN+rVV10 single point with density of states, 2 runs (80 atoms, 3×3×3 k-mesh, 100-point k-mesh for the density of states, spin-polarised): 53 to 61 min each on 16 vCPUs (Intel Xeon)."]}}